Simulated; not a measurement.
{"formula": "Tl2Ca(SeO3)2", "space_group": "C2/m", "property": "effective masses", "method": {"name": "r²SCAN+rVV10 without spin–orbit coupling or phonons, as the bare bands' conductivity masses, averaged over each edge's carriers at 300 K", "program": "The DFT code and BoltzTraP2 26.3.1", "known_error": "In our tests against HSE06 with spin–orbit coupling, r²SCAN's mean masses were 8% off for the electrons of 12 semiconductors and 13% off for the holes of nine, which were mostly too light."}, "notes": ["The layers lie in the ab plane.", "A carrier's mass is the harmonic mean over directions.", "The distance to the next band is the least at one k-point, among the states within 0.1 eV of the edge.", "Spin–orbit coupling on its heavy atoms can change the masses markedly.", "Coordinates of k are in the reciprocal axes of the conventional cell.", "The remaining notes are on the crystal's structure and ground state.", "The gap in r²SCAN+rVV10 is typically 20 to 30% too narrow, by our tests.", "With spin–orbit coupling a gap in r²SCAN+rVV10 is usually too narrow, so it needn't be nearer the real one than the gap without."], "caution": "The crystal's structure or ground state is in some doubt; see the notes after the results.", "values": {"electron_mass_mₑ": 0.75, "electron_masses_by_direction_mₑ": {"along b": 0.52, "at 3° from a": 0.74, "at 3° from the normal to the ab plane": 1.4}, "electron_mass_within_layers_mₑ": 0.61, "electron_density_of_states_mass_mₑ": 0.8, "effective_density_of_conduction_states_at_300_K_per_cm3": 1.8e+19, "conduction_bottom_at": "zone-boundary point k = (1, 0, −0.5)", "distance_to_the_next_conduction_band_eV": 1.18, "hole_mass_mₑ": 1.5, "hole_masses_by_direction_mₑ": {"at 2° from the normal to the ab plane": 0.78, "along b": 2.0, "at 2° from a": 5.0}, "hole_mass_within_layers_mₑ": 2.9, "hole_density_of_states_mass_mₑ": 2.2, "effective_density_of_valence_states_at_300_K_per_cm3": 8.5e+19, "valence_top_at": "zone-boundary point k = (1, 0, 0)", "distance_to_the_next_valence_band_eV": 0.32}, "structure": {"cell": {"a": 9.477, "b": 6.048, "c": 7.103, "beta": 110.21}, "sites": [["Tl", "4i", 0.2195, 0, 0.6612], ["Ca", "2a", 0, 0, 0], ["Se", "4i", 0.4093, 0, 0.2559], ["O", "4i", 0.2569, 0, 0.0442], ["O", "8j", -0.016, 0.2819, 0.7671]], "relaxed_in": "r²SCAN+rVV10", "starting_structure": "a calculated one from the Alexandria database"}, "ground_state": {"method": "r²SCAN+rVV10", "program": "dft", "energy_above_hull_meV_per_atom": 38, "magnetic_order": "none"}, "notes_on_the_results": {"notes": ["The remaining notes are on the crystal's structure and ground state.", "The crystal's relaxation moved far from the starting structure."]}, "run_times": {"this_property": ["r²SCAN+rVV10 single point with band energies, 5 runs (11 atoms, 48 k-points): from 8 s to 20 s (both of those: bands at 320 k-points) on 16 vCPUs (Intel Xeon), summing to 67 s.", "r²SCAN+rVV10 single point with band energies (11 atoms, 48 k-points, bands at 1 k-point): 10 s on 4 vCPUs (Intel Xeon).", "BoltzTraP2, band interpolation and Boltzmann transport (11 atoms, 3 bands, 588 irreducible k-points): 7 s on 4 vCPUs (AMD EPYC).", "Together these used 19 vCPU-minutes."]}}